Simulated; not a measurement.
{"material": "amorphous Fe₆₂B₂₆Ti₁₂", "nominal_atomic_percent": {"B": 26.0, "Fe": 62.0, "Ti": 12.0}, "how_its_cells_were_made": "The learned potential PET-OMat-S 1.0 cooled 4 melts of about 100 atoms (starting temperature 2700 to 3100 K) at 73 to 85 K/ps, with its pressure corrected to DFT's, to 45% of their starting temperature, and then to 300 K in a few ps. VASP, in r²SCAN at one k-point, with collinear spin from a ferromagnetic start, then relaxed each glass's atoms and volume at 0 K. So fast a quench leaves more disorder than a real glass has, and the composition may really crystallise or unmix.", "cell": "Number 4 of 4. One cell's values scatter about the glass's.", "atoms_in_the_cell": {"B": 26, "Fe": 62, "Ti": 12}, "structure": {"method": "A learned potential's quench, relaxed in r²SCAN by VASP.", "cubic_cell_side_angstrom": 10.2, "positions_angstrom": {"B": [[3.42, 2.22, 6.99], [7.82, 0.43, 5.88], [8.56, 0.66, 9.46], [1.47, 9.22, 1.0], [1.54, 4.27, 5.59], [6.54, 8.28, 4.0], [6.72, 6.46, 6.74], [0.23, 5.52, 5.6], [0.32, 6.48, 9.22], [4.14, 0.61, 9.72], [3.85, 7.77, 8.23], [9.1, 3.51, 7.64], [4.08, 1.3, 3.92], [0.86, 0.34, 7.17], [5.94, 6.18, 1.48], [9.41, 3.42, 0.59], [5.82, 1.01, 3.63], [2.28, 3.1, 0.64], [2.9, 6.64, 2.25], [6.39, 2.85, 0.22], [6.23, 7.88, 1.21], [6.81, 10.0, 4.47], [4.96, 7.59, 4.75], [9.86, 1.34, 3.13], [8.73, 8.73, 1.91], [0.88, 6.72, 4.56]], "Fe": [[9.19, 1.38, 7.47], [8.46, 5.31, 6.51], [3.13, 2.76, 5.02], [9.3, 9.3, 6.67], [5.91, 7.8, 8.21], [1.64, 7.05, 0.6], [5.33, 9.01, 10.09], [9.1, 4.92, 9.25], [4.66, 5.55, 8.51], [0.73, 4.71, 7.61], [6.31, 0.89, 10.01], [4.64, 9.49, 4.05], [3.82, 8.69, 6.13], [6.91, 6.57, 10.0], [4.95, 7.4, 2.74], [7.42, 2.68, 6.55], [9.95, 0.02, 1.33], [0.2, 7.02, 7.22], [9.33, 5.62, 3.68], [3.31, 4.33, 6.8], [2.62, 0.53, 5.85], [5.55, 4.79, 2.83], [6.97, 4.79, 8.33], [7.81, 9.03, 0.14], [1.3, 2.47, 6.81], [2.17, 6.44, 6.14], [9.28, 6.97, 0.64], [7.47, 4.12, 4.25], [1.01, 8.79, 5.31], [0.9, 4.7, 0.25], [6.79, 9.61, 2.37], [4.23, 2.51, 0.29], [2.94, 9.0, 9.74], [3.3, 4.88, 1.16], [9.24, 3.39, 2.84], [2.27, 0.91, 0.63], [2.79, 7.73, 4.1], [3.09, 8.65, 1.92], [1.37, 5.1, 2.65], [1.06, 2.86, 4.0], [7.79, 1.69, 4.1], [7.96, 2.66, 9.19], [3.24, 2.8, 2.54], [5.9, 2.52, 2.15], [6.51, 8.62, 6.05], [10.18, 0.97, 5.25], [2.55, 0.97, 8.4], [4.25, 6.94, 0.34], [9.61, 3.49, 5.54], [2.73, 3.58, 8.9], [7.67, 7.07, 2.5], [5.4, 3.03, 4.41], [4.61, 6.55, 6.42], [7.28, 10.1, 7.96], [1.98, 8.78, 7.55], [6.48, 6.26, 4.65], [8.99, 9.74, 3.72], [5.43, 4.59, 0.24], [0.7, 2.41, 1.66], [4.56, 9.92, 7.94], [5.79, 4.48, 6.25], [2.38, 6.31, 8.69]], "Ti": [[5.31, 2.61, 8.29], [1.92, 0.33, 3.25], [8.82, 7.45, 5.13], [3.64, 5.25, 4.23], [4.52, 0.4, 1.8], [0.52, 7.87, 2.7], [8.33, 7.43, 8.17], [8.19, 1.64, 1.38], [0.22, 9.24, 9.22], [7.75, 4.67, 1.37], [0.38, 2.11, 9.35], [5.38, 1.0, 5.92]]}}, "density": {"method": "The volume that VASP's r²SCAN gave after the learned potential's quench.", "known_error": "Against 31 measured amorphous metals it was 3% high on average, and its root-mean-square error in a change was 9%.", "g_per_cm3": 6.76}}